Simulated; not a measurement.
{"property": "core-level binding energies and their shifts (XPS)", "surface": "α-cristobalite SiO₂(101) with 4.9 single silanols per nm²", "species": "What this step leaves on the surface.", "step": "Co-reactant's ligand exchange, on α-cristobalite SiO₂(101) with 4.9 single silanols per nm²: first SiMe₂(NMe₂)₂ binds at O–H and loses NMe₂ as HNMe₂; and in this step iPrOH replaces the grafted group's NMe₂ with OiPr, releasing HNMe₂", "equation": "O–SiMe₂(NMe₂)* + iPrOH → O–SiMe₂(OiPr)* + HNMe₂", "notation": "A star marks what is bound to the surface. The atoms before a grafted atom count the surface's hydrogens that its ligands have taken, and it may be bonded to more. Me is methyl and NMe₂ is dimethylamido.", "molecules": ["SiMe₂(NMe₂)₂, bis(dimethylamino)dimethylsilane", "iPrOH, isopropanol", "HNMe₂, dimethylamine"], "structure_from": "r²SCAN+rVV10 in our DFT code relaxed it, after a search with a learned potential. In that functional the step's energy is -0.48 eV, where a negative one is downhill. That doesn't show that the step occurs, and the product may have lower forms.", "series": ["Core levels after a step on α-cristobalite SiO₂(101) with 4.9 single silanols per nm²: first a precursor of Si binds at O–H and loses NMe₂ as HNMe₂; and in this step iPrOH replaces the grafted group's NMe₂ with OiPr, releasing HNMe₂, changing the rest of the precursor", "Core levels after a step on α-cristobalite SiO₂(101) with 4.9 single silanols per nm²: first SiMe₂(NMe₂)₂ binds at O–H and loses NMe₂ as HNMe₂; and in this step HY replaces the grafted group's NMe₂ with Y, releasing HNMe₂, changing the molecule HY"], "slab": "The slab was cut from the bulk crystal, with two sheets of tetrahedra. Its lowest layers are held at the bulk's places, and their cut bonds are capped with H. Its top was annealed with the learned potential PET-MAD-S 1.6, and r²SCAN+rVV10 then chose among several forms. Here its cell has 65 O, 33 Si, 28 H and 5 C in all, on 1.63 nm², which makes 0.61 of the added species per nm².", "definition": "A binding energy is the energy that takes one electron out of that atom's core shell, with the other electrons relaxed and the nuclei held, as in the main line of an X-ray photoelectron spectrum (XPS). It counts from the clean face's vacuum level, with the substrate's own lines held where they are on the clean face, as spectra are aligned in practice. A measured spectrum counts from the sample's Fermi level, and so lies several eV lower, so it's the distances between the lines here, the substrate's included, that compare with one. A shift is this line less the other, so that a positive one is a higher binding energy. Its initial-state part is the change in the depth of the shell's Kohn–Sham level without a hole, and its final-state part is the rest, which is negative where the hole is better screened. Satellites, multiplets and vibrations are left out.", "method": "Plane-wave PAW DFT in VASP 6.6.1, in r²SCAN, HSE06 and PBEsol, all on that one structure, with a cutoff of 450 eV, real-space projectors, Gaussian smearing of 0.05 eV, the Γ point, and the Coulomb kernel cut off across the vacuum. The PAW files are O, Si_GW, H and C. Each energy is the difference of two self-consistent total energies, with and without the hole (ΔSCF). The hole is spherical and has no spin, and the rest of the core is frozen. The runs have no spin. The electron leaves the slab. Our own classical correction turns the thin slab, with a hole in every cell, into a thick solid with one hole. It treats the hole as a charge in a layered dielectric (after Komsa and Pasquarello, Phys. Rev. Lett. 110, 095505, 2013), whose permittivity is the slab's own answer to a field in r²SCAN. With a hole the bands' fillings are held, with few or no empty bands, so VASP's warnings of too few bands and of their order are expected. The energy is minimised until a step gains under 3 meV, or for at most 16 steps (twice, if those still gain over 30), in PBEsol from the ground state's orbitals, and then in each other functional from the last one's. That aims at the state which grows out of the ground state, though where the hole pulls an empty level down, electrons can drift into it. Charges are Bader's, from critic2, and count the hole's own. They're only a rough guide to a shift, since a hole makes its atom's basin swell, and the border between two atoms of one element moves easily. So a species' gain of Bader electrons overstates what the hole draws from the slab, most of all where its atom is bonded to the surface. A bond here is a distance within about 0.4 Å of the sum of two covalent radii. For H that is 0.3 Å, so a line's fragment may be named without an H that bridges to the surface.", "scale": "The calculation gives only differences, so each functional is made to match one measured line of each element, which no shift depends on: Si 2p3/2 at 107.1 eV in SiH4 gas (our estimate from the 107.3 eV that Ozaki et al., 2016 give for Si 2p, which we take for the doublet's centre); O 1s at 539.9 eV in H2O gas (as given by Ozaki et al., 2016); C 1s at 290.84 eV in CH4 gas (as given by Wang and Chong, 2025).", "known_errors": "Our lab check was on OH, water and small molecules on oxides, half of them on TiO₂. r²SCAN missed 14 measured shifts between two lines of one element in one sample by 0.30 eV on average, or 11% of their mean size (HSE06 by 0.31 eV and PBEsol by 0.29 eV), and by 1.1 at most, and had the right sign in 14 of the 14 of 0.2 eV or more. It missed 4 distances between lines of unlike elements by 0.34 eV on average, or 0.16% (HSE06 by 0.26 eV and PBEsol by 0.53 eV), and by 0.5 at most. That met our own marks. It had no case like this one, with such a species on this sort of substrate, so these values' errors may be larger. On the molecules by which we chose the PAW files, r²SCAN's shifts differed on average from those of all-electron PySCF, whose whole core relaxes, by 0.18 eV for Si (7%; 6 molecules; 0.11 eV in the final-state part alone), 0.03 eV for O (2%; 8 molecules; 0.05 eV in the final-state part alone) and 0.05 eV for C (1%; 10 molecules; 0.03 eV in the final-state part alone). In tests on a few insulators and semiconductors, a line moved by 0.03 eV on average and 0.16 at most with the holes twice as far apart, at the same coverage (21 holes, in PBEsol); by 0.03 eV on average and 0.10 at most with a thicker slab (9 holes, in PBEsol); by 0.01 eV on average and 0.08 at most with a finer k-mesh (15 holes, in PBEsol); by 0.03 eV on average and 0.13 at most with a cutoff of 600 eV and exact projectors (9 holes, in r²SCAN). Between our thin slabs of one compound, the distance of the substrate's own lines from each other varies by up to about 0.4 eV (0.7 in SrTiO₃). No shift of a surface species from a free molecule was checked against measurements, and such a one also has the error of the face's vacuum level. The lines are for this coverage, and include the field of the species in the other cells. In three PBEsol tests outside metals, a quarter of the coverage moved a line by 0.14 to 0.37 eV, or 14 to 27% of the species' change to the vacuum level. A line also depends on its structure: bonds 0.02 Å shorter moved one molecule's Hf 4f by 0.22 eV.", "substrate": {"about": "Its own lines are of a hole on one atom near the clean slab's middle, which is only 4 Å under its outermost atoms, moved by their initial-state shifts to the mean of that element's atoms there.", "binding_energy_eV": {"Si 2p3/2": {"r²SCAN": 108.64, "HSE06": 108.69, "PBEsol": 108.4}, "O 1s": {"r²SCAN": 537.97, "HSE06": 537.95, "PBEsol": 537.94}}, "electronic_permittivity_in_the_slab's_middle_in_r²SCAN": 2.2, "change_of_the_vacuum_level_from_the_clean_face's_in_r²SCAN_eV": -0.71}, "lines": [{"line": "Si 2p3/2", "atom": "Si1", "which_is": "Si in C5H13OSi, bonded to O and 2 C, and to O of the surface", "atoms_like_it_with_itself": 1, "bond_lengths_ang": {"O": [1.68], "C": [1.85, 1.85], "surface O": [1.62]}, "height_over_the_clean_face's_outermost_heavy_atom_ang": 1.6, "binding_energy_eV": {"r²SCAN": 107.56, "HSE06": 107.6, "PBEsol": 107.46}, "shifts": [{"from": "the substrate's own line", "eV": {"r²SCAN": -1.08, "HSE06": -1.09, "PBEsol": -0.94}, "initial-state_part_in_r²SCAN_eV": -0.91, "final-state_part_in_r²SCAN_eV": -0.17}, {"from": "free SiMe2(NMe2)2's Si bonded to 2 N and 2 C", "eV": {"r²SCAN": 1.62, "HSE06": 1.63, "PBEsol": 1.56}, "initial-state_part_in_r²SCAN_eV": 1.92, "final-state_part_in_r²SCAN_eV": -0.3}], "in_r²SCAN": {"bader_charge_without_and_with_the_hole_e": [3.0, 2.58], "species'_gain_of_bader_electrons_with_the_hole": 0.2, "correction_for_the_hole's_images_already_included_eV": 2.25}}, {"line": "O 1s", "atom": "O2", "which_is": "O in C5H13OSi, bonded to C and Si", "atoms_like_it_with_itself": 1, "bond_lengths_ang": {"C": [1.46], "Si": [1.68]}, "hydrogen_bonds": ["accepted from O, 2.10 Å from the H", "accepted from O, 1.79 Å from the H"], "height_over_the_clean_face's_outermost_heavy_atom_ang": 1.3, "binding_energy_eV": {"r²SCAN": 538.1, "HSE06": 538.07, "PBEsol": 538.19}, "shifts": [{"from": "the substrate's own line", "eV": {"r²SCAN": 0.12, "HSE06": 0.12, "PBEsol": 0.25}, "initial-state_part_in_r²SCAN_eV": 0.46, "final-state_part_in_r²SCAN_eV": -0.34}, {"from": "free iPrOH's O bonded to H and C", "eV": {"r²SCAN": -0.4, "HSE06": -0.42, "PBEsol": -0.37}, "initial-state_part_in_r²SCAN_eV": 1.3, "final-state_part_in_r²SCAN_eV": -1.7}], "in_r²SCAN": {"bader_charge_without_and_with_the_hole_e": [-1.38, -0.8], "species'_gain_of_bader_electrons_with_the_hole": 0.11, "correction_for_the_hole's_images_already_included_eV": 2.24}}, {"line": "C 1s", "atom": "C3", "which_is": "C in C5H13OSi, bonded to H, O and 2 C", "atoms_like_it_with_itself": 1, "bond_lengths_ang": {"H": [1.1], "O": [1.46], "C": [1.51, 1.52]}, "height_over_the_clean_face's_outermost_heavy_atom_ang": 2.3, "binding_energy_eV": {"r²SCAN": 292.61, "HSE06": 292.68, "PBEsol": 292.61}, "shifts": [{"from": "free iPrOH's C bonded to H, O and 2 C", "eV": {"r²SCAN": 0.36, "HSE06": 0.37, "PBEsol": 0.3}, "initial-state_part_in_r²SCAN_eV": 1.24, "final-state_part_in_r²SCAN_eV": -0.88}], "in_r²SCAN": {"bader_charge_without_and_with_the_hole_e": [0.52, -0.57], "species'_gain_of_bader_electrons_with_the_hole": 0.08, "correction_for_the_hole's_images_already_included_eV": 2.29}}, {"line": "C 1s", "atom": "C4", "which_is": "C in C5H13OSi, bonded to 3 H and Si", "atoms_like_it_with_itself": 2, "bond_lengths_ang": {"H": [1.09, 1.09, 1.09], "Si": [1.85]}, "height_over_the_clean_face's_outermost_heavy_atom_ang": 2.4, "binding_energy_eV": {"r²SCAN": 290.12, "HSE06": 290.15, "PBEsol": 290.15}, "shifts": [{"from": "free SiMe2(NMe2)2's C bonded to 3 H and Si", "eV": {"r²SCAN": 0.54, "HSE06": 0.56, "PBEsol": 0.52}, "initial-state_part_in_r²SCAN_eV": 0.97, "final-state_part_in_r²SCAN_eV": -0.43}], "in_r²SCAN": {"bader_charge_without_and_with_the_hole_e": [-0.8, -1.42], "species'_gain_of_bader_electrons_with_the_hole": 0.07, "range_of_the_like_atoms'_initial-state_shifts_from_this_one_eV": [0.0, 0.15], "correction_for_the_hole's_images_already_included_eV": 2.3}}, {"line": "C 1s", "atom": "C5", "which_is": "C in C5H13OSi, bonded to 3 H and C", "atoms_like_it_with_itself": 2, "bond_lengths_ang": {"H": [1.09, 1.09, 1.09], "C": [1.51]}, "height_over_the_clean_face's_outermost_heavy_atom_ang": 1.5, "binding_energy_eV": {"r²SCAN": 290.52, "HSE06": 290.54, "PBEsol": 290.49}, "shifts": [{"from": "free iPrOH's C bonded to 3 H and C (the mean of 2 such atoms, at 290.64 eV in r²SCAN, which lie from 290.56 to 290.73)", "eV": {"r²SCAN": -0.12, "HSE06": -0.12, "PBEsol": -0.19}, "initial-state_part_in_r²SCAN_eV": 0.74, "final-state_part_in_r²SCAN_eV": -0.86}], "in_r²SCAN": {"bader_charge_without_and_with_the_hole_e": [0.09, -1.08], "species'_gain_of_bader_electrons_with_the_hole": 0.06, "range_of_the_like_atoms'_initial-state_shifts_from_this_one_eV": [0.0, 0.28], "correction_for_the_hole's_images_already_included_eV": 2.24}}, {"line": "O 1s", "atom": "O6", "which_is": "surface O bonded to Si, and to Si of the species", "atoms_like_it_with_itself": 1, "bond_lengths_ang": {"Si": [1.6], "species Si": [1.62]}, "height_over_the_clean_face's_outermost_heavy_atom_ang": 0.1, "binding_energy_eV": {"r²SCAN": 537.87, "HSE06": 537.82, "PBEsol": 537.88}, "shifts": [{"from": "the substrate's own line", "eV": {"r²SCAN": -0.1, "HSE06": -0.13, "PBEsol": -0.06}, "initial-state_part_in_r²SCAN_eV": -0.09, "final-state_part_in_r²SCAN_eV": -0.01}], "in_r²SCAN": {"bader_charge_without_and_with_the_hole_e": [-1.63, -0.9], "correction_for_the_hole's_images_already_included_eV": 2.12}}], "agreement_of_the_functionals": {"shifts_whose_sign_they_agree_on": 7, "shifts_whose_sign_they_disagree_on": 0, "other_shifts_within_0.1_eV_of_zero_in_one_or_more": 1, "their_mean_span": "0.08 eV, or 15% of the shifts' mean size"}, "clean_face's_top_atoms'_binding_energies_in_r²SCAN_eV": ["O bonded to H and Si, 0.3 Å deep: 538.52", "Si bonded to 4 O, 1.4 Å deep: 108.74", "O bonded to 2 Si, 1.3 Å deep: 538.13", "Si bonded to 4 O, 1.8 Å deep: 108.64", "O bonded to 2 Si, 1.9 Å deep: 538.04", "Si bonded to 4 O, 2.3 Å deep: 108.73", "O bonded to 2 Si, 2.9 Å deep: 537.98", "Si bonded to 4 O, 2.9 Å deep: 108.63"], "structure": {"about": "In Å, with z along the outward normal. The atoms with lines are numbered, and the rest of the species and the slab's nearest atoms follow.", "cell_ang": [[12.857, 0.0, 0.0], [-2.052, 12.692, 0.0], [0.0, 0.0, 23.0]], "atoms": ["Si1 0.00 0.00 0.00", "O2 -1.22 -1.12 -0.28", "C3 -1.76 -2.03 0.71", "C4 1.43 -0.82 0.83", "C5 -2.55 -3.09 -0.03", "O6 0.42 0.43 -1.51", "C -0.62 1.50 0.89", "H -0.84 1.32 1.94", "H 0.14 2.29 0.84", "H -1.53 1.90 0.42", "H 2.26 -0.11 0.92", "H 1.79 -1.66 0.24", "H 1.19 -1.17 1.84", "C -2.62 -1.28 1.71", "H -3.38 -2.64 -0.58", "H -1.92 -3.64 -0.72", "H -2.97 -3.81 0.68", "H -0.91 -2.50 1.22", "H -2.05 -0.55 2.28", "H -3.43 -0.76 1.18", "H -3.07 -1.98 2.41", "Si 0.55 1.14 -2.94", "H -2.51 -0.34 -1.26", "H -0.17 -2.42 -1.54", "O 1.79 2.17 -2.88", "O 0.76 0.00 -4.07", "O 0.42 -3.15 -1.81", "O -0.81 1.94 -3.29", "H -3.29 2.60 -1.46", "O -3.14 0.11 -1.86", "O -3.65 -4.30 -2.88", "O -2.48 -1.95 -3.40", "O 4.16 -2.72 -1.44", "H 3.68 -3.55 -1.37", "O -1.16 -4.15 -3.74", "Si -2.63 -3.50 -3.86", "O -3.58 3.51 -1.54", "Si 0.34 -3.72 -3.32", "Si -3.31 -0.56 -3.33", "O 2.92 -1.22 -3.29", "Si 1.75 -1.23 -4.40"]}, "run_times": ["the ground state of a slab in VASP, in PBEsol and then r²SCAN and then HSE06, with its answer to a field (131 atoms): 1,917 s on 16 vCPUs (AMD EPYC).", "a core hole of a slab in VASP, in PBEsol and then r²SCAN and then HSE06, 6 runs (131 atoms): 531 to 917 s each on 16 vCPUs (AMD EPYC, Intel Xeon)."]}